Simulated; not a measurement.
{"formula": "K2CeSc2Se6", "space_group": "C2/m", "property": "orbital make-up of the electronic states", "method": {"name": "r²SCAN+rVV10, with Löwdin's projections of the states", "program": "our DFT code", "known_error": "In our tests on 61 crystals, our DFT code and VASP agreed within 0.05 eV on a centre and 1 point on a share nine times in ten, but another choice of orbitals often changes a share by 10 to 60% of itself, and typically moves a centre by 0.1 eV, or by 0.3 for an early metal's d and 0.7 for a metal's p."}, "notes": ["Our DFT code projects the states on free atoms' orbitals, made orthogonal by Löwdin's method, and our own script averages over energy, so counts and shares are approximate.", "A shell's centre is the mean energy of the middle 80% of its filled states, over all its element's atoms, and its marks are the means around their 10% and 90% points. Its count includes its share of the bonds, so a formally empty shell has one too.", "Energies are from the valence-band top, and states are counted down to −12 eV, or −17 for K 3p, Ce 5d, Sc 3d and Se 4p. A shell may have gaps between its marks, so its centre is a mean and needn't be a level. Weight in a distant band can pull a mark far out, and the centre too.", "The shares of the highest filled and the lowest empty state are means over any states that are degenerate with them. Those within 0.3 eV can differ, since a flatter band nearby can outweigh that state.", "The rest of the states lies in shells that aren't named, such as most elements' outer s, or in no orbital, as between the atoms. Most metals' empty p shells aren't projected on, so their neighbours' counts and shares take in part of that weight.", "The d shells of Ce and Sc are wide enough to take in part of the neighbours' states, so their weight in the filled states can be too high.", "These states are calculated without spin–orbit coupling, which would split Ce 4f and Se 4p.", "The remaining notes are on the crystal's structure and ground state.", "r²SCAN leaves the 4f electron of trivalent Ce at the Fermi level, which can make an insulator a metal. A partly filled 4f shell has several states in r²SCAN, and a calculation can end in one that is up to 0.1 eV per atom above the lowest."], "caution": "The crystal's structure or ground state is in some doubt; see the notes after the results.", "structure": {"cell": {"a": 6.902, "b": 12.05, "c": 8.007, "beta": 106.48}, "sites": [["K", "4g", 0, 0.164, 0], ["Ce", "2c", 0, 0, 0.5], ["Sc", "4h", 0, 0.333, 0.5], ["Se", "4i", 0.2823, 0, 0.3015], ["Se", "8j", 0.2375, 0.1726, 0.6979]], "relaxed_in": "r²SCAN+rVV10", "starting_structure": "a calculated one from the Alexandria database"}, "values": {"filled_shells": {"K 3p": {"electrons_per_atom": 6.0, "centre_eV": -13.19, "lower_mark_eV": -13.3, "upper_mark_eV": -12.9}, "Ce 5d": {"electrons_per_atom": 2.2, "centre_eV": null, "lower_mark_eV": null, "upper_mark_eV": -1.1}, "Ce 4f": {"electrons_per_atom": 1.0, "centre_eV": -0.65, "lower_mark_eV": -1.7, "upper_mark_eV": -0.2}, "Sc 3d": {"electrons_per_atom": 1.6, "centre_eV": null, "lower_mark_eV": null, "upper_mark_eV": -0.9}, "Se 4p": {"electrons_per_atom": 4.8, "centre_eV": -1.57, "lower_mark_eV": -2.8, "upper_mark_eV": -0.5}}, "shares_within_0.3_eV_of_the_valence_band_top_percent": {"Se 4p": 78, "Ce 4f": 17, "Sc 3d": 2, "Ce 5d": 1, "the rest": 2}, "shares_within_0.3_eV_of_the_conduction_band_bottom_percent": {"Ce 4f": 95, "Se 4p": 2, "Sc 3d": 2, "the rest": 1}, "shares_of_the_highest_filled_state_percent": {"Se 4p": 72, "Ce 4f": 26, "the rest": 1}, "shares_of_the_lowest_empty_state_percent": {"Ce 4f": 99, "Sc 3d": 1}}, "ground_state": {"method": "r²SCAN+rVV10", "program": "our DFT code", "energy_above_hull_meV_per_atom": 33, "magnetic_order": "none"}, "notes_on_the_results": {"notes": ["Part of Ce 5d lies far down, among the s bands, which pull its lower mark down to −11.7 eV, and can pull its centre too, which comes out at −3.03 eV, so neither is given as a value.", "Part of Sc 3d lies far down, among the s bands, which pull its lower mark down to −7.3 eV, and can pull its centre too, which comes out at −1.80 eV, so neither is given as a value.", "The highest energy at which K 3p holds most of the states is −13.06 eV, and the next band begins 0.65 eV above that.", "The remaining notes are on the crystal's structure and ground state.", "At its size, the gap in r²SCAN+rVV10 is typically 20 to 40% too narrow, by our tests, and can be under half the real one.", "Its Ce comes out tetravalent, with no moment, which is doubtful in a compound without N, O, F or Cl: in our tests Ce was trivalent in all 30 such compounds that had a gap and a measured structure, though most of their formulas ask for that. So the real crystal, if it exists, may have moments on Ce, and then a narrower gap or none, whatever the method's usual error."]}, "run_times": {"this_property": ["Our DFT code, r²SCAN+rVV10 single point with density of states (11 atoms, 100 k-points, 800-point k-mesh for the density of states): 1.8 min on 16 vCPUs (Intel Xeon)."]}}